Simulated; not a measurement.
{"formula": "Mg2Ga", "space_group": "P-62m", "property": "optical response and colour of a metal", "method": {"name": "r²SCAN", "program": "dft", "known_error": "In our tests on 21 metals, its reflectance near 633 nm missed the measured one by 4 percentage points in the median, but by 19 to 28 in copper, TiN and AuAl₂, and in an earlier test by 38 in VN."}, "notes": ["The spectrum is that of independent particles, without local fields or spin–orbit coupling. The free electrons' damping isn't calculated, but taken as 0.1 eV. The transitions between bands are smeared by 0.1 eV, and their lifetimes, which would smooth peaks and dips, are left out.", "A reflectance is a flat surface's at normal incidence, and the colour is that of its mirror reflection in daylight. They and ε are means over polarisations. The film is free-standing and has that mean ε, and the sunlight is AM1.5G. The sphere is far smaller than the wavelength, and a value for a range is a mean over photon energy.", "The lowest plasmon is taken as the first energy at which ε₁ rises through zero with an ε₂ under 2, or under 5 if that zero is sharp. The strongest peak of energy loss can lie far higher. Over 8 eV ε₁ often grazes zero, so the plasmon can be many eV wide, and another zero could have counted. Its energy hasn't been tested against measurement."], "values": {"unscreened_plasma_energy_of_free_electrons_eV": 5.46, "least_unscreened_plasma_energy_over_polarisations_eV": 3.89, "polarisation_of_plasmon_and_onset": "along c", "lowest_plasmon_eV": 12.67, "interband_onset_eV": null, "reflectance_percent": {"450 nm": 79, "550 nm": 76, "633 nm": 74, "650 nm": 73}, "permittivity_at_633_nm": {"ε1": -19, "ε2": 46}, "interband_ε2": {"0.5 eV": 37, "0.75 eV": 38, "1 eV": 44, "1.25 eV": 35, "1.5 eV": 55, "2 eV": 44, "3 eV": 12, "5 eV": 2.0}, "plasmonic_quality_−ε1/ε2_at_633_nm": 0.42, "colour_CIELAB": {"L*": 90, "a*": 0, "b*": -2, "C*": 2}, "sunlight_absorbed_by_an_opaque_piece_percent": 27, "daylight_through_a_10_nm_film_percent": 9, "width_of_hyperbolic_range_eV": 0.0, "absorption_of_a_small_sphere_in_water_um2_per_um3": {"400 to 700 nm": 6.7, "700 to 1350 nm": 2.4}, "mean_interband_ε2_from_800_to_2500_nm": 41}, "structure": {"cell": {"a": 7.707, "c": 3.45}, "sites": [["Mg", "3f", 0.3823, 0, 0], ["Mg", "3g", 0.7229, 0, 0.5], ["Ga", "1a", 0, 0, 0], ["Ga", "2d", "1/3", "2/3", 0.5]], "relaxed_in": "r²SCAN", "starting_structure": "a calculated one from the Alexandria database"}, "ground_state": {"method": "r²SCAN", "program": "dft", "energy_above_hull_meV_per_atom": 0, "magnetic_order": "none"}, "notes_on_the_results": {"notes": ["The free electrons' plasma energy is 5.46 eV (3.9 across c and 7.7 along c). The plasmon is given for light polarised along c, where the crystal conducts best. With the transitions between bands, the lowest plasmon lies at 12.67 eV, where that polarisation's ε₁ rises through zero and ε₂, with the free electrons' part, is 0.11.", "Up to 8 eV, the mean ε₂ of the transitions between bands has local peaks of 46 at 0.9 eV and 62 at 1.6 eV. For light polarised along c, the ε₂ of the transitions between bands is already over 1 at 0.3 eV, the lowest energy that is looked at, so no onset is given. A clear window, in which it stays under 1 just above the plasmon, is looked for only where the plasmon lies under 5 eV.", "The absorption of a small sphere of it in water has no strong, clear peak between 0.5 and 5 eV, but rises to 94 μm² per μm³ by 5 eV. The sphere's plasmon needs ε₁ near −3.5 and a small ε₂.", "From 0.56 eV to 1.67 eV, ε₁ is negative for one polarisation and positive for another. But to count as hyperbolic it has to be larger in size than ε₂ in both, and no such range is 0.05 eV wide. Within that stretch it comes nearest at 1.34 eV, where ε is 33 + 42i across c and −24 + 31i along c."]}, "run_times": {"this_property": ["r²SCAN single point with independent-particle optics (9 atoms, 468 k-points, 105 bands, k·p interpolation between the k-points): 97 s on 4 vCPUs (AMD EPYC)."]}}